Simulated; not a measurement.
{"material": "CoAl(110) on Ti-ended Ti₂AlN(0001) (211 MAX structure)", "family": "metal films on conducting carbides and nitrides", "design": {"metal": "CoAl(110)", "substrate": "Ti2AlN(0001):Ti"}, "interface": "CoAl(110) on Ti-ended Ti₂AlN(0001) (211 MAX structure)", "metal_structure": "caesium chloride", "model": "A clean film on a clean face, at 0 K. It is strained to a common cell with at least six of its atoms to a layer, and never to a smaller one or a multiple of that, even where the two lattices match, so it usually meets the face at many different sites. The work of adhesion is the work to part them, or twice the metal's surface energy if that is less. The contact angle follows from it by the Young–Dupré equation.", "method": "r²SCAN+rVV10 with PAW at 450 eV, in the DFT code. The learned potential PET-MAD searched for the face's reconstruction and the film's placing, and DFT relaxed the lowest that it found, with the ceramic's lower half held and the film's outer layers rigid. There is no dipole correction. Each material's crystal and surface energy, and an insulator's band edges, were calculated once beforehand, and aren't among this design's timed runs.", "check_against_measurements": {"summary": "The work of adhesion was compared with published wetting, mostly read at second hand (Samsonov 1980, Xiao 1996, Nicholas 1998, Frage 2002, and others). Nearly all is of liquid drops, whose works were divided by 0.78, the median ratio of the liquids' measured tensions to the calculated surface energies. Only six pairs on these crystals were scored, too few for a verdict. Changes between Ag, Cu, Co and Ni on TiN were 0.89 J/m² off, against 1.68 for predicting none. The one change of substrate was 2.7 J/m² off, against a single doubtful angle for Co on ZrN, so the least change is supported only for a change of metal. On TiN and TiC, Ag, Cu, Co and Sn came out 0.5 to 1.2 J/m² too high. Pairs that reacted in the laboratory or were disputed were left out, though some are allowed here, such as Co on TiC. The angle was not scored, and the height is unchecked. Those six are all on the rock salt structure. Two that were found later, Cu on Mo₂C and Ag on Ti₂SnC, were missed by 0.1 and 0.2 J/m². The second was calculated to wet fully, so its value is just twice silver's surface energy. The other structures are unchecked, as are films of Sb, Bi and compounds.", "properties": {"work of adhesion": {"bar": "missed, with an error in a change of 1.30 J/m² where at most 0.45 was allowed, on 4 independent changes where 8 were needed", "least_change_taken_as_resolved": "1.5 J/m²"}}}, "warnings": ["This face's ending names its highest atoms, or an ionic crystal's highest cation, which needn't make up its whole outer plane.", "The film is perfectly ordered, and none of its elements is let gather at a face. Its contact angle is only formal."], "caution": "Some of these results are doubtful; see the notes after them.", "work_of_adhesion_J_per_m2": 4.84, "work_to_part_J_per_m2": 4.84, "work_to_part_before_sides_relax_J_per_m2": 5.21, "work_to_part_by_PET_MAD_J_per_m2": 4.56, "given_back_as_sides_relax_J_per_m2": {"film": 0.3, "ceramic": 0.07}, "contact_angle_degrees": 36, "metal_surface_energy_J_per_m2": 2.67, "ceramic_surface_energy_mean_of_both_faces_J_per_m2": 2.55, "first_layer_above_highest_ceramic_atom_angstrom": 2.18, "first_layer_to_nearest_ceramic_atom": {"Al–Al": {"least_angstrom": 6.95, "mean_angstrom": 6.98, "film_atoms": 7, "film_atoms_near_the_least": 7, "near_means_within_angstrom": 0.35}, "Al–Ti": {"least_angstrom": 2.53, "mean_angstrom": 2.64, "film_atoms": 7, "film_atoms_near_the_least": 7, "near_means_within_angstrom": 0.35}, "Al–N": {"least_angstrom": 3.5, "mean_angstrom": 3.65, "film_atoms": 7, "film_atoms_near_the_least": 6, "near_means_within_angstrom": 0.35}, "Co–Al": {"least_angstrom": 6.82, "mean_angstrom": 6.86, "film_atoms": 7, "film_atoms_near_the_least": 7, "near_means_within_angstrom": 0.35}, "Co–Ti": {"least_angstrom": 2.31, "mean_angstrom": 2.45, "film_atoms": 7, "film_atoms_near_the_least": 7, "near_means_within_angstrom": 0.35}, "Co–N": {"least_angstrom": 3.41, "mean_angstrom": 3.53, "film_atoms": 7, "film_atoms_near_the_least": 7, "near_means_within_angstrom": 0.35}}, "in_the_top_angstrom_of_a_cell_of_the_bare_face": "1 Ti", "area_angstrom2": 84.1, "film_principal_strains": [0.068, 0.0016], "angle_as_laid_between_film_shortest_in_plane_bond_and_face_shortest_repeat_degrees": 17.5, "k_mesh": [5, 2, 1], "crystals": ["Ti₂AlN is indexed in P63/mmc, with a = 2.971 Å, c = 13.601 Å, as DFT relaxed it. It started from the Materials Project's entry mp-4978, which PET-MAD relaxed first.", "CoAl is indexed in Pm-3m, with a = 2.818 Å, as DFT relaxed it. It started from the Materials Project's entry mp-284, which PET-MAD relaxed first."], "structure_relaxed_by_PET_MAD": {"cell_angstrom": [[-0.0, 5.146, 0.0], [-16.34, -2.573, 0.0], [0.0, 0.0, 30.57]], "elements": ["Al", "Al", "Al", "Al", "Al", "Al", "Al", "Al", "Al", "Al", "Al", "Ti", "Ti", "Ti", "Ti", "Ti", "Ti", "Ti", "Ti", "Ti", "Ti", "Ti", "N", "N", "N", "N", "N", "N", "N", "N", "N", "N", "N", "Ti", "Ti", "Ti", "Ti", "Ti", "Ti", "Ti", "Ti", "Ti", "Ti", "Ti", "Al", "Al", "Al", "Al", "Al", "Al", "Al", "Al", "Al", "Al", "Al", "Ti", "Ti", "Ti", "Ti", "Ti", "Ti", "Ti", "Ti", "Ti", "Ti", "Ti", "N", "N", "N", "N", "N", "N", "N", "N", "N", "N", "N", "Ti", "Ti", "Ti", "Ti", "Ti", "Ti", "Ti", "Ti", "Ti", "Ti", "Ti", "Al", "Al", "Al", "Al", "Al", "Al", "Al", "Co", "Co", "Co", "Co", "Co", "Co", "Co", "Al", "Al", "Al", "Al", "Al", "Al", "Al", "Co", "Co", "Co", "Co", "Co", "Co", "Co", "Al", "Al", "Al", "Al", "Al", "Al", "Al", "Co", "Co", "Co", "Co", "Co", "Co", "Co", "Al", "Al", "Al", "Al", "Al", "Al", "Al", "Co", "Co", "Co", "Co", "Co", "Co", "Co"], "positions_angstrom": [[-14.855, 1.715, 5.5], [-11.884, 1.715, 5.5], [-13.369, -0.858, 5.5], [-8.913, 1.715, 5.5], [-10.398, -0.858, 5.5], [-5.942, 1.715, 5.5], [-7.427, -0.858, 5.5], [-2.971, 1.715, 5.5], [-4.456, 4.288, 5.5], [0.0, 1.715, 5.5], [-1.485, 4.288, 5.5], [-13.369, 0.858, 7.725], [-10.398, 0.858, 7.725], [-11.884, -1.715, 7.725], [-7.427, 0.858, 7.725], [-8.913, 3.43, 7.725], [-4.456, 0.858, 7.725], [-5.942, 3.43, 7.725], [-1.485, 0.858, 7.725], [-2.971, 3.43, 7.725], [-14.855, -1.715, 7.725], [0.0, 3.43, 7.725], [-14.854, -0.0, 8.906], [-11.884, -0.0, 8.906], [-13.369, 2.573, 8.906], [-8.913, -0.0, 8.906], [-10.398, 2.573, 8.906], [-5.942, -0.0, 8.906], [-7.427, 2.573, 8.906], [-2.971, -0.0, 8.906], [-4.456, 2.573, 8.906], [0.0, 5.146, 8.906], [-1.485, 2.573, 8.906], [-14.855, 1.715, 10.068], [-11.884, 1.715, 10.068], [-13.369, -0.858, 10.068], [-8.913, 1.715, 10.068], [-10.398, -0.858, 10.068], [-5.942, 1.715, 10.068], [-7.427, -0.858, 10.068], [-2.971, 1.715, 10.068], [-4.456, 4.288, 10.068], [-0.0, 1.715, 10.068], [-1.486, 4.288, 10.068], [-13.373, 0.859, 12.296], [-10.404, 0.858, 12.286], [-11.89, -1.714, 12.291], [-7.416, 0.854, 12.292], [-8.911, 3.433, 12.287], [-4.447, 0.85, 12.306], [-5.928, 3.423, 12.299], [-1.489, 0.858, 12.304], [-2.969, 3.426, 12.307], [-14.851, -1.71, 12.299], [-0.001, 3.44, 12.302], [-14.85, 1.73, 14.537], [-11.891, 1.695, 14.523], [-13.36, -0.852, 14.533], [-8.906, 1.712, 14.517], [-10.407, -0.854, 14.509], [-5.935, 1.695, 14.54], [-7.416, -0.864, 14.528], [-2.973, 1.697, 14.558], [-4.445, 4.26, 14.553], [0.004, 1.721, 14.544], [-1.485, 4.294, 14.553], [-14.856, 0.006, 15.68], [-11.875, -0.006, 15.724], [-13.361, 2.559, 15.686], [-8.904, 0.015, 15.657], [-10.393, 2.572, 15.644], [-5.956, -0.043, 15.688], [-7.444, 2.564, 15.676], [-2.964, -0.019, 15.75], [-4.455, 2.538, 15.746], [0.006, 5.178, 15.713], [-1.471, 2.582, 15.686], [-13.4, 0.833, 16.909], [-10.37, 0.887, 16.812], [-11.859, -1.762, 16.822], [-7.413, 0.852, 16.89], [-8.948, 3.484, 16.802], [-4.528, 0.781, 16.853], [-5.974, 3.335, 16.865], [-1.484, 0.896, 16.9], [-2.951, 3.399, 16.899], [-14.802, -1.687, 16.888], [0.028, 3.471, 16.852], [-5.848, 4.573, 19.2], [-19.767, 3.769, 19.193], [-8.169, 2.493, 19.152], [-12.914, 4.154, 19.145], [-10.52, 5.875, 19.352], [-15.176, 2.067, 19.157], [-17.594, 5.442, 19.168], [-8.26, 5.044, 19.047], [-5.814, 7.06, 19.052], [-10.494, 3.349, 19.021], [-15.292, 4.68, 19.049], [-12.689, 1.662, 19.055], [-17.509, 2.798, 19.143], [-19.942, 1.2, 19.138], [-7.02, 6.08, 21.095], [-4.702, 2.781, 21.106], [-9.354, 4.203, 21.114], [-14.03, 5.705, 21.078], [-11.67, 2.452, 21.12], [-16.356, 3.833, 21.096], [-18.701, 2.016, 21.118], [-7.024, 3.509, 21.115], [-4.684, 5.381, 21.158], [-9.332, 6.808, 21.165], [-14.022, 3.126, 21.104], [-11.713, 4.979, 21.158], [-16.361, 1.249, 21.147], [-18.693, 4.6, 21.158], [-5.853, 4.418, 23.077], [-19.859, 3.683, 23.077], [-8.187, 2.58, 23.077], [-12.856, 4.051, 23.077], [-10.522, 5.888, 23.077], [-15.19, 2.213, 23.077], [-17.524, 5.521, 23.077], [-8.187, 5.153, 23.077], [-5.853, 6.991, 23.077], [-10.522, 3.316, 23.077], [-15.19, 4.786, 23.077], [-12.856, 1.478, 23.077], [-17.524, 2.948, 23.077], [-19.859, 1.11, 23.077], [-7.02, 6.072, 25.07], [-4.686, 2.764, 25.07], [-9.354, 4.234, 25.07], [-14.023, 5.705, 25.07], [-11.689, 2.397, 25.07], [-16.357, 3.867, 25.07], [-18.692, 2.029, 25.07], [-7.02, 3.499, 25.07], [-4.686, 5.337, 25.07], [-9.354, 6.807, 25.07], [-14.023, 3.132, 25.07], [-11.689, 4.969, 25.07], [-16.357, 1.294, 25.07], [-18.692, 4.602, 25.07]]}, "structure_relaxed_by_DFT": {"cell_angstrom": [[-0.0, 5.146, 0.0], [-16.34, -2.573, 0.0], [0.0, 0.0, 30.57]], "elements": ["Al", "Al", "Al", "Al", "Al", "Al", "Al", "Al", "Al", "Al", "Al", "Ti", "Ti", "Ti", "Ti", "Ti", "Ti", "Ti", "Ti", "Ti", "Ti", "Ti", "N", "N", "N", "N", "N", "N", "N", "N", "N", "N", "N", "Ti", "Ti", "Ti", "Ti", "Ti", "Ti", "Ti", "Ti", "Ti", "Ti", "Ti", "Al", "Al", "Al", "Al", "Al", "Al", "Al", "Al", "Al", "Al", "Al", "Ti", "Ti", "Ti", "Ti", "Ti", "Ti", "Ti", "Ti", "Ti", "Ti", "Ti", "N", "N", "N", "N", "N", "N", "N", "N", "N", "N", "N", "Ti", "Ti", "Ti", "Ti", "Ti", "Ti", "Ti", "Ti", "Ti", "Ti", "Ti", "Al", "Al", "Al", "Al", "Al", "Al", "Al", "Co", "Co", "Co", "Co", "Co", "Co", "Co", "Al", "Al", "Al", "Al", "Al", "Al", "Al", "Co", "Co", "Co", "Co", "Co", "Co", "Co", "Al", "Al", "Al", "Al", "Al", "Al", "Al", "Co", "Co", "Co", "Co", "Co", "Co", "Co", "Al", "Al", "Al", "Al", "Al", "Al", "Al", "Co", "Co", "Co", "Co", "Co", "Co", "Co"], "positions_angstrom": [[-14.855, 1.715, 5.5], [-11.884, 1.715, 5.5], [-13.369, -0.858, 5.5], [-8.913, 1.715, 5.5], [-10.398, -0.858, 5.5], [-5.942, 1.715, 5.5], [-7.427, -0.858, 5.5], [-2.971, 1.715, 5.5], [-4.456, 4.288, 5.5], [0.0, 1.715, 5.5], [-1.485, 4.288, 5.5], [-13.369, 0.858, 7.725], [-10.398, 0.858, 7.725], [-11.884, -1.715, 7.725], [-7.427, 0.858, 7.725], [-8.913, 3.43, 7.725], [-4.456, 0.858, 7.725], [-5.942, 3.43, 7.725], [-1.485, 0.858, 7.725], [-2.971, 3.43, 7.725], [-14.855, -1.715, 7.725], [0.0, 3.43, 7.725], [-14.854, -0.0, 8.906], [-11.884, -0.0, 8.906], [-13.369, 2.573, 8.906], [-8.913, -0.0, 8.906], [-10.398, 2.573, 8.906], [-5.942, -0.0, 8.906], [-7.427, 2.573, 8.906], [-2.971, -0.0, 8.906], [-4.456, 2.573, 8.906], [0.0, 5.146, 8.906], [-1.485, 2.573, 8.906], [-14.855, 1.715, 10.068], [-11.884, 1.715, 10.068], [-13.369, -0.858, 10.068], [-8.913, 1.715, 10.068], [-10.398, -0.858, 10.068], [-5.942, 1.715, 10.068], [-7.427, -0.858, 10.068], [-2.971, 1.715, 10.068], [-4.456, 4.288, 10.068], [0.0, 1.715, 10.068], [-1.486, 4.288, 10.068], [-13.38, 0.858, 12.297], [-10.408, 0.86, 12.283], [-11.899, -1.717, 12.291], [-7.426, 0.856, 12.29], [-8.916, 3.432, 12.284], [-4.454, 0.847, 12.31], [-5.938, 3.422, 12.301], [-1.495, 0.854, 12.31], [-2.972, 3.423, 12.311], [-14.858, -1.714, 12.303], [-0.006, 3.437, 12.306], [-14.854, 1.728, 14.543], [-11.9, 1.698, 14.521], [-13.37, -0.848, 14.532], [-8.919, 1.716, 14.505], [-10.415, -0.852, 14.496], [-5.959, 1.702, 14.548], [-7.435, -0.858, 14.528], [-2.981, 1.706, 14.561], [-4.46, 4.257, 14.548], [-0.01, 1.717, 14.563], [-1.503, 4.296, 14.571], [-14.861, 0.003, 15.694], [-11.887, -0.008, 15.718], [-13.372, 2.561, 15.689], [-8.917, 0.016, 15.664], [-10.404, 2.58, 15.641], [-5.969, -0.038, 15.695], [-7.465, 2.571, 15.674], [-2.98, -0.025, 15.742], [-4.473, 2.542, 15.74], [-0.005, 5.18, 15.721], [-1.48, 2.58, 15.7], [-13.394, 0.85, 16.922], [-10.386, 0.887, 16.814], [-11.861, -1.766, 16.817], [-7.423, 0.852, 16.892], [-8.966, 3.486, 16.802], [-4.524, 0.792, 16.836], [-5.999, 3.339, 16.871], [-1.511, 0.888, 16.935], [-2.974, 3.387, 16.923], [-14.811, -1.678, 16.898], [0.019, 3.47, 16.837], [-5.823, 4.594, 19.186], [-19.76, 3.787, 19.17], [-8.158, 2.49, 19.137], [-12.912, 4.148, 19.129], [-10.506, 5.863, 19.334], [-15.165, 2.054, 19.147], [-17.569, 5.458, 19.173], [-8.24, 5.038, 19.027], [-5.801, 7.077, 19.03], [-10.488, 3.346, 19.016], [-15.289, 4.666, 19.039], [-12.674, 1.657, 19.032], [-17.496, 2.811, 19.12], [-19.906, 1.226, 19.122], [-7.006, 6.085, 21.072], [-4.69, 2.792, 21.081], [-9.344, 4.204, 21.095], [-14.019, 5.703, 21.051], [-11.66, 2.446, 21.1], [-16.345, 3.829, 21.077], [-18.687, 2.028, 21.098], [-7.012, 3.509, 21.08], [-4.672, 5.393, 21.129], [-9.32, 6.807, 21.13], [-14.01, 3.126, 21.074], [-11.704, 4.974, 21.127], [-16.35, 1.247, 21.124], [-18.681, 4.606, 21.125], [-5.844, 4.421, 23.046], [-19.85, 3.686, 23.046], [-8.179, 2.583, 23.046], [-12.847, 4.054, 23.046], [-10.513, 5.891, 23.046], [-15.182, 2.216, 23.046], [-17.516, 5.524, 23.046], [-8.179, 5.156, 23.046], [-5.844, 6.994, 23.046], [-10.513, 3.319, 23.046], [-15.182, 4.789, 23.046], [-12.847, 1.481, 23.046], [-17.516, 2.951, 23.046], [-19.85, 1.113, 23.046], [-7.012, 6.075, 25.039], [-4.677, 2.767, 25.039], [-9.346, 4.238, 25.039], [-14.014, 5.708, 25.039], [-11.68, 2.4, 25.039], [-16.349, 3.87, 25.039], [-18.683, 2.032, 25.039], [-7.012, 3.502, 25.039], [-4.677, 5.34, 25.039], [-9.346, 6.81, 25.039], [-14.014, 3.135, 25.039], [-11.68, 4.972, 25.039], [-16.349, 1.297, 25.039], [-18.683, 4.605, 25.039]]}, "notes_on_the_results": {"known_limit": "The work to part is the strained film's, while the metal's surface energy is the unstrained one. The contact angle, the cap on the work of adhesion and any interface energy therefore mix the two, and may be biased where the strain changes the film's area by over 5%, as it does in this cell. The size of that bias wasn't calculated. "}, "run_times": ["search of a film's placings with PET-MAD (144 atoms): 58 s on 16 vCPUs (AMD EPYC).", "r²SCAN+rVV10 relaxation of a slab, 5 runs (56 to 144 atoms): 33 to 440 s each on 16 vCPUs (AMD EPYC, Intel Xeon)."]}